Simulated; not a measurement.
{"reaction": "BiI3 → BiI2 + I", "what": "Loss of I from bismuth triiodide as a radical, in the gas", "about": "Each species is calculated as one uncharged molecule in vacuum, in its lowest form found, whatever its form in a real solid, liquid or vapour. Molecules are chosen to fill series, and some have never been made.", "series": ["Loss of I from MI3 as a radical, in the gas", "Loss of X from BiX3 as a radical, in the gas", "Loss of I from BiIZ2 as a radical, in the gas", "Loss of I from BiIₙ as a radical, in the gas"], "method": {"program": "The DFT code, in Gaussian basis sets, with all electrons and scalar relativity (X2C).", "structures": "Shapes, conformers and spins were searched with the learned potential OrbMol-v2. The lowest few of each spin were then relaxed in PBE0-D3(BJ), which also gave the harmonic vibrations. That used x2c-TZVPPall on C and H, and the energies' basis on other atoms.", "energies": "Single points on those structures, each with a search for lower electronic states, in x2c-TZVPPall (quadruple zeta from K on) with added diffuse functions, and with no counterpoise correction. Open shells are unrestricted, and so is a singlet where that lowers it. Each species has the spin that is lowest in ωB97M-V, which is the main method. ωB97M(2) is a double hybrid.", "CCSD(T)": "On restricted Hartree–Fock orbitals, in x2c-TZVPPall, plus MP2's change on going to x2c-QZVPPall with added diffuse functions. Hf to Hg instead have cc-pwCVTZ-PP and cc-pwCVQZ-PP, with core potentials. The valence is correlated, with any shells just under it, and the rest is frozen. It isn't extrapolated to a complete basis.", "thermal_terms": "An ideal gas at 1 bar, of rigid rotors with PBE0-D3(BJ)'s unscaled harmonic vibrations. The entropy of modes under about 100 cm⁻¹ is damped by Grimme's formula. Only one conformer counts, so entropies and free energies of floppy molecules are rough. All the methods share these terms, and the spin–orbit shift.", "charges_and_bond_orders": "Intrinsic charges and spin populations come from the DFT code's own form of intrinsic atomic orbitals, and bond orders are Wiberg–Mayer indices in similar orbitals.", "spin_orbit_coupling": "Its shift is that of self-consistent two-component PBE0, in a triple-zeta basis with spin–orbit core potentials on heavy atoms. A light degenerate radical has its first-order lowering instead, and a free F, Cl or Br atom has its hydride's shift plus that lowering (an atom's from the DFT code's built-in PBE atom)."}, "check_against_measurements": "This reaction counts as unchecked, as the check had too few cases like it. On 36 measured main-group bond enthalpies (nearly all to H, halogens or alkyls, and none of them to Ga or In), ωB97M-V is off by a mean of 10 kJ/mol (3.1%), and passes the marks that were set beforehand.", "check_of_the_search": "Of 139 random reactions that were searched again, with 2.5 times the effort and other random starts, 0 of 263 species and 2 of 32 saddles came out over 4 kJ/mol lower. The largest fall in a barrier was 41 kJ/mol (13%). The reaction enthalpies moved by a mean of 0.1 kJ/mol (0.04%). That leaves out 1 whose repeat hadn't ended.", "products_less_reactants": {"enthalpy_at_298_K_kJ_per_mol": {"ωB97M-V": 165.5, "PBE0-D3(BJ)": 187.4, "r²SCAN-D4": 183.4, "ωB97M(2)": 182.7, "CCSD(T)": 180.0}, "agreement": "The 5 values agree on its sign. They span 22 kJ/mol, or 13% of ωB97M-V's.", "its_parts_kJ_per_mol": {"ωB97M-V electronic energy": 213.1, "spin–orbit shift": -46.2, "PBE0-D3(BJ) zero-point energy": -1.6, "heating to 298 K": 0.2}, "PBE0-D3(BJ)_entropy_at_298_K_J_per_mol_K": 138, "ωB97M-V_Gibbs_energy_at_1_bar_kJ_per_mol": {"298 K": 124, "500 K": 95, "700 K": 65}, "D3(BJ)_dispersion's_part_of_PBE0's_value_kJ_per_mol": 10.7}, "the_broken_bond_in_PBE0-D3(BJ)": {"ligand": "I", "distances_Å": {"Bi–I": 2.794}, "bond_order": 0.95, "relaxed_force_constant_N_per_m": 135, "ligand's_intrinsic_charge_e": -0.22, "ligand's_Bader_charge_e": -0.35, "electronic_energy_to_part_the_unrelaxed_fragments_kJ_per_mol": 234, "their_relaxation_afterwards_kJ_per_mol": {"the rest": 0, "the ligand": 0}}, "ceilings_on_the_rate": {"method": "A rough ceiling, as no path was searched: the equilibrium constant, times the rate at which the two products would rejoin if every collision of hard spheres 5 Å across did so, and at most kT/h. A barrier to rejoining, a change of spin or the need to line up makes the real rate lower, perhaps by powers of ten. It's the forward rate alone, in the high-pressure limit, so a small molecule at a reactor's pressure can be far slower, and a surface far faster. The rates aren't checked against measurements, and an error of 10 kJ/mol changes one 8-fold at 300 °C. The methods share their entropies, whose error can be tenfold too, and isn't in the spread.", "200 °C": {"log10_of_the_rate_per_s": {"ωB97M-V": -1.3, "PBE0-D3(BJ)": -3.7, "r²SCAN-D4": -3.3, "ωB97M(2)": -3.2, "CCSD(T)": -2.9}, "spread_across_methods_in_powers_of_ten": 2.4, "in_ωB97M-V": {"set_by": "the products' parting", "ΔH_kJ_per_mol": 165, "log10_of_the_prefactor_of_exp(−ΔH/RT)_per_s": 16.9}}, "300 °C": {"log10_of_the_rate_per_s": {"ωB97M-V": 1.9, "PBE0-D3(BJ)": -0.1, "r²SCAN-D4": 0.3, "ωB97M(2)": 0.4, "CCSD(T)": 0.6}, "spread_across_methods_in_powers_of_ten": 2.0, "in_ωB97M-V": {"set_by": "the products' parting", "ΔH_kJ_per_mol": 164, "log10_of_the_prefactor_of_exp(−ΔH/RT)_per_s": 16.9}}, "400 °C": {"log10_of_the_rate_per_s": {"ωB97M-V": 4.2, "PBE0-D3(BJ)": 2.5, "r²SCAN-D4": 2.8, "ωB97M(2)": 2.8, "CCSD(T)": 3.1}, "spread_across_methods_in_powers_of_ten": 1.7, "in_ωB97M-V": {"set_by": "the products' parting", "ΔH_kJ_per_mol": 164, "log10_of_the_prefactor_of_exp(−ΔH/RT)_per_s": 16.9}}}, "species": [{"species": "BiI3", "name": "bismuth triiodide", "formula": "BiI3", "spin": "singlet", "starts_relaxed": {"by the learned potential": 16, "by DFT, until clearly higher": 3}, "in_PBE0-D3(BJ)": {"bonds_to_the_centre": [{"ligand": "I", "count": 3, "distances_Å": {"Bi–I": 2.794}, "bond_order": 0.95, "relaxed_force_constant_N_per_m": 135, "ligand's_intrinsic_charge_e": -0.22}], "angles_degrees": {"I–Bi–I": [100]}, "centre's_charge_e": {"intrinsic": 0.67, "Bader": 1.04}, "dipole_moment_D": 2.49, "highest_filled_level_eV": -7.61, "orbital_gap_eV": 4.62, "zero_point_energy_kJ_per_mol": 4.0, "entropy_at_298_K_J_per_mol_K": 396, "strongest_harmonic_infrared_bands_[cm⁻¹,km/mol]": [[170, 52]], "atoms_Å": "Bi 0.000 0.000 0.000; I 2.254 -1.475 -0.742; I 1.172 2.514 0.334; I -0.213 -0.781 2.674"}}, {"species": "BiI2", "name": "bismuth diiodide", "formula": "BiI2", "spin": "doublet", "⟨S²⟩_in_ωB97M-V": 0.754, "starts_relaxed": {"by the learned potential": 8, "by DFT, until clearly higher": 3}, "in_PBE0-D3(BJ)": {"bonds_to_the_centre": [{"ligand": "I", "count": 2, "distances_Å": {"Bi–I": 2.78}, "bond_order": 1.04, "relaxed_force_constant_N_per_m": 142, "ligand's_intrinsic_charge_e": -0.21}], "angles_degrees": {"I–Bi–I": [101]}, "centre's_charge_e": {"intrinsic": 0.42, "Bader": 0.7}, "centre's_intrinsic_spin_population": 0.9, "dipole_moment_D": 2.57, "highest_filled_level_eV": -6.06, "orbital_gap_eV": 2.61, "zero_point_energy_kJ_per_mol": 2.4, "entropy_at_298_K_J_per_mol_K": 353, "strongest_harmonic_infrared_bands_[cm⁻¹,km/mol]": [[174, 30]], "atoms_Å": "Bi 0.000 0.000 0.000; I -0.828 -0.458 2.614; I 2.301 -1.558 -0.092"}}, {"species": "I", "name": "iodine atom", "formula": "I", "smiles": "[I]", "spin": "doublet", "⟨S²⟩_in_ωB97M-V": 0.753}], "run_times": ["search over shapes, conformers and spins, with the learned potential OrbMol-v2, 2 runs (3 to 4 atoms): 14 to 16 s each on 4 vCPUs (AMD EPYC).", "PBE0-D3(BJ) relaxations and vibrations, in the DFT code (4 atoms): 347 s on 8 vCPUs (AMD EPYC).", "single points in four functionals, with PBE0's charges and bond orders, in the DFT code (4 atoms): 114 s on 8 vCPUs (AMD EPYC).", "PBE0-D3(BJ) relaxations and vibrations, in the DFT code, 2 runs (1 to 3 atoms): 6 to 491 s each on 4 vCPUs (AMD EPYC).", "single points in four functionals, with PBE0's charges and bond orders, in the DFT code, 2 runs (1 to 3 atoms): 7 to 141 s each on 4 vCPUs (AMD EPYC).", "PBE0 single points without and with spin–orbit coupling, in the DFT code, 3 runs (1 to 4 atoms): 4 to 37 s each on 4 vCPUs (AMD EPYC).", "CCSD(T) in a triple-zeta basis, and MP2 in a quadruple-zeta one, in the DFT code, 2 runs (3 to 4 atoms): 39 to 55 s each on 16 vCPUs (AMD EPYC).", "CCSD(T) in a triple-zeta basis, and MP2 in a quadruple-zeta one, in the DFT code (1 atoms): 5 s on 4 vCPUs (AMD EPYC).", "PBE0-D3(BJ) single points of the two unrelaxed fragments, in the DFT code (3 atoms): 22 s on 4 vCPUs (AMD EPYC)."]}